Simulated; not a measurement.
{"formula": "HfTiMnCo", "space_group": "P4mm", "property": "magnetic ground state among collinear orders", "method": {"name": "r²SCAN", "program": "dft", "known_error": "On metals of V to Ni other than oxides and halides in our tests, it told rightly whether a magnet has a net moment or is an antiferromagnet in 82 of 96, made strong magnets' net moments 14% too large on average, and gave moments to 13 of 22 that have no magnetic order. Its competing phases and elements may have used any of our builds. Put on one zero, their energies agreed within 0.13 meV per atom in nine of ten, but about one magnetic run in fifty ended in another state."}, "notes": ["The moments are spins alone, and a site's is that within a sphere whose radius is about 0.4 of its atom's shortest bond.", "The values with spin–orbit coupling rest on a further run, with no atom moved and the spins started along c. All the others leave it out.", "r²SCAN puts the magnetic metals Cr, Fe and Co too low in energy beside many of their compounds, so one that has been made can seem unstable, most of all where that element is among its competing phases.", "Plain r²SCAN's moments in the antiferromagnetic metals that we tested were about right where the measured ones are large, but 1 to 2 μB too high where those are about 2 μB or less. Plain r²SCAN also gives moments, small or large, to many metals that have no magnetic order."], "caution": "Some of these results are doubtful; see the notes after them.", "structure": {"cell": {"a": 3.07, "c": 6.083}, "sites": [["Hf", "1a", 0, 0, 0], ["Ti", "1a", 0, 0, 0.488], ["Mn", "1b", 0.5, 0.5, 0.2607], ["Co", "1b", 0.5, 0.5, 0.7347]], "relaxed_in": "r²SCAN", "starting_structure": "a calculated one from the Alexandria database"}, "values": {"magnetic_order": "antiferromagnetic", "kind_of_order_is_decided_in_this_method": true, "net_moment_μB_per_formula_unit": 0.0, "site_moments_μB": {"Hf": [0.09, -0.09], "Ti": [0.2, -0.2], "Mn": [0.06, -0.06], "Co": [1.12, -1.12]}, "with_spin_orbit": {"sizes_of_spin_moments_μB": {"Ti": 0.2, "Co": 1.11}}, "without_it_on_the_same_k_points": {"sizes_of_spin_moments_μB": {"Ti": 0.2, "Co": 1.11}}, "list_of_orders": [{"order": "the ground state's order (spins opposed in none of the Co–Co pairs at 3.07 Å, all at 6.10 Å and none at 6.13 Å)", "energy_meV_per_magnetic_atom": -6.8}, {"order": "parallel spins on Co with Mn opposed", "energy_meV_per_magnetic_atom": 0}, {"order": "spins opposed in half of the Co–Co pairs at 3.07 Å, none at 6.10 Å and none at 6.13 Å", "energy_meV_per_magnetic_atom": 44}, {"order": "spins opposed in half of the Co–Co pairs at 3.07 Å, all at 6.10 Å and none at 6.13 Å", "energy_meV_per_magnetic_atom": 60}, {"order": "spins opposed in all of the Co–Co pairs at 3.07 Å, none at 6.10 Å and none at 6.13 Å (0.9 μB on Co)", "energy_meV_per_magnetic_atom": 113}]}, "ground_state": {"method": "r²SCAN", "program": "dft", "energy_above_hull_meV_per_atom": 61}, "notes_on_the_results": {"notes": ["By their coarse meshes of k-points, the list's energies can be several meV off.", "Spins are parallel out to 4.34 Å, and opposed in all of the Co–Co pairs at 6.08 Å and in none at 6.14 Å. The spins form alternating (001) layers, 6.1 Å apart.", "This is the lowest state found from 20 collinear starts. The list's distances and energies, per Co, are from rougher runs with fewer k-points, on the structure relaxed from parallel spins. With the two compared states relaxed and with the full k-points, this state lies 8.0 meV per Co below the state whose large Co spins are parallel. The list leaves out further states, from +63 up."]}}